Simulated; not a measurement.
{"formula": "K2Zn2Si8O19", "space_group": "C2", "property": "surface energy and band edges", "of": {"face": "(0 0 1)", "terminations": ["half a plane of O, with O at 0.40 Å and SiO at 0.87 Å beneath it as cut", "half a plane of O, with O at 0.40 Å and SiO at 0.87 Å beneath it as cut"]}, "method": {"name": "r²SCAN on a slab, with HSE06 for the band edges that are marked so", "program": "dft", "known_error": "In our tests on ten faces, ionisation energies were on average 0.4 eV off in HSE06 and 0.8 in r²SCAN, and up to 1.1 and 1.7 too low (MgO), and seven faces' affinities 0.3 and 0.4 eV off on average, and up to 0.9 and 1.2; the surface energy is untested."}, "notes": ["The band edges are the crystal's own, and leave out the face's states in the gap, which either side may hold.", "The cut leaves half of one plane on each side, and a face that ends in a whole plane can have very different values.", "The cut breaks 14.3 K–O (2.82 to 3.09 Å), 5.7 Zn–O (2.01 Å) and 2.9 Si–O (1.65 Å) bonds per nm², for the two new faces together.", "The slab's two sides end in the same planes, but their atoms may lie differently, so its energy and stress are their means, and any pair of numbers has one for each.", "The slab is bare and stoichiometric. A learned potential (PET-OMat) chose its cut and starting positions, from which r²SCAN relaxed it, with its middle held. A reconstruction may have been missed.", "The remaining notes are on the crystal's structure and ground state.", "The gap in r²SCAN is typically 20 to 30% too narrow, by our tests."], "caution": "Some of these results are doubtful; see the notes after them.", "values": {"mean_surface_energy_J_per_m2": 1.37, "ionisation_energy_eV": [7.47, 7.51], "electron_affinity_eV": [2.54, 2.59], "ionisation_energy_hse06_eV": [8.39, 8.43], "electron_affinity_hse06_eV": [2.18, 2.23], "filled_surface_states_above_valence_top_eV": 1.3, "empty_surface_states_below_conduction_bottom_eV": 0.48, "mean_tensile_surface_stress_averaged_over_directions_N_per_m": -0.1, "outer_atoms_move_out_from_slab_middle_A": [{"O": -0.16}, {"O": -0.28}]}, "structure": {"cell": {"a": 13.776, "b": 5.075, "c": 12.457, "beta": 107.15}, "sites": [["K", "4c", 0.123, 0, 0.1475], ["Zn", "4c", 0.1997, 0.037, 0.9115], ["Si", "4c", 0.0029, 0.6689, 0.6667], ["Si", "4c", 0.073, 0.5286, 0.9246], ["Si", "4c", 0.1255, 0.18, 0.4263], ["Si", "4c", 0.2051, 0.9453, 0.6601], ["O", "2a", 0, 0.6294, 0], ["O", "4c", 0.0138, 0.6412, 0.7988], ["O", "4c", 0.0345, 0.3933, 0.3963], ["O", "4c", 0.0822, 0.8937, 0.3789], ["O", "4c", 0.0824, 0.2159, 0.9288], ["O", "4c", 0.1075, 0.7524, 0.6447], ["O", "4c", 0.1771, 0.1647, 0.5601], ["O", "4c", 0.1821, 0.6781, 0.9661], ["O", "4c", 0.2061, 0.2558, 0.3603], ["O", "4c", 0.244, 0.072, 0.7816]], "relaxed_in": "r²SCAN", "starting_structure": "a calculated one from the Materials Project", "slab": {"atoms": 124, "thickness_A": 23.8, "surface_cell": {"a": 7.34, "b": 10.15, "gamma": 69.8}}}, "ground_state": {"method": "r²SCAN", "program": "dft", "energy_above_hull_meV_per_atom": 0, "magnetic_order": "none"}, "notes_on_the_results": {"notes": ["The face's states suggest that broken Si–O bonds are left dangling, and a face that rebonds can have a far lower energy and other band edges."]}, "run_times": {"this_property": ["The learned potential PET-OMat, first guess at the structure, which DFT may not use (31 atoms): 19 s on 4 vCPUs (AMD EPYC).", "The learned potential PET-OMat, screening and relaxations of candidate slabs, 4 runs: from 4.0 min (at most 128 atoms, 1 face) to 25 min (at most 128 atoms, 15 faces) on 16 vCPUs (AMD EPYC), summing to 43 min.", "r²SCAN relaxation in a fixed cell, 6 runs (cell with vacuum): from 40 s (62 atoms, 8 k-points, 8 steps) to 2.2 min (124 atoms, 6 k-points, 12 steps) on 16 vCPUs, summing to 7.5 min.", "r²SCAN single point, 13 runs: from 14 s (62 atoms, 4 k-points, cell with vacuum) to 8.7 min (124 atoms, 48 k-points, cell with vacuum) on 16 vCPUs, summing to 25 min.", "r²SCAN single point, 4 runs: from 27 s to 30 s (both of those: 31 atoms, 32 k-points) on 4 vCPUs (AMD EPYC), summing to 1.9 min.", "r²SCAN single point with band energies, 3 runs (cell with vacuum): from 91 s to 2.5 min (both of those: 93 atoms, 8 k-points, bands at 18 k-points) on 16 vCPUs, summing to 6.0 min.", "r²SCAN single point with band energies, 2 runs (31 atoms, bands at 1 k-point): 15 s (16 k-points) and 20 s (25 k-points) on 4 vCPUs (AMD EPYC).", "HSE06 single point with band energies (31 atoms, 16 k-points, bands at 1 k-point): 25 s on 16 vCPUs (AMD EPYC).", "HSE06 single point, 3 runs (62 atoms, cell with vacuum): from 56 s (3 k-points) to 64 s (4 k-points) on 16 vCPUs (AMD EPYC), summing to 3.0 min.", "Together these used 23 vCPU-hours.", "These runs were for 4 cuts of its faces together."]}}